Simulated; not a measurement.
{"formula": "Ti6Nb5Pd", "space_group": "Immm", "property": "a calculation that gave no result", "of": {"calculation": "magnetocrystalline anisotropy", "settings": {"functional": "r2SCAN", "self-consistent": false}}, "method": {"name": "magnetocrystalline anisotropy, for the crystal as relaxed in r²SCAN", "program": "dft"}, "caution": "The crystal's structure or ground state is in some doubt; see the notes after the results.", "structure": {"cell": {"a": 4.574, "b": 6.593, "c": 13.553}, "sites": [["Ti", "4g", 0, 0.261, 0], ["Ti", "8l", 0, 0.2447, 0.3357], ["Nb", "2b", 0, 0.5, 0.5], ["Nb", "4i", 0, 0, 0.1608], ["Nb", "4j", 0.5, 0, 0.3258], ["Pd", "2c", 0.5, 0.5, 0]], "relaxed_in": "r²SCAN", "starting_structure": "a calculated one from the Alexandria database"}, "ground_state": {"method": "r²SCAN", "program": "dft", "energy_above_hull_meV_per_atom": 73, "magnetic_order": "antiferromagnetic", "kind_of_order_is_decided_in_this_method": false}, "notes_on_the_results": {"notes": ["The anisotropy is not settled, since the spins' response to spin–orbit coupling could not be solved.", "The remaining notes are on the crystal's structure and ground state.", "The magnetic order is undecided, since the lowest states are too close to rank with confidence. DFT often gives a metal weak moments that the real one lacks, so this one's may not be real."]}, "run_times": {"this_calculation": ["r²SCAN single point with force-theorem magnetic anisotropy, stopped by an error (12 atoms, 243 k-points, spin-polarised): 1.9 min on 16 vCPUs (AMD EPYC)."]}}